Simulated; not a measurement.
{"formula": "NiS2", "space_group": "Pa-3", "property": "the elastic constants, and the bulk, shear and Young's moduli", "method": {"name": "small strains, starting from the crystal as relaxed in BEEF-vdW", "program": "VASP 6.6.1", "run_in": "BEEF-vdW", "as_run": ["VASP strained the relaxed crystal, in BEEF-vdW."], "in_general": "The cell is strained slightly along each independent direction, its atoms are relaxed, and the elastic constants are read from the stresses, in the ground state's own method and magnetic order. The moduli are Hill's means for a dense polycrystal at 0 K. They say how a perfect crystal gives at first, and nothing of when it yields or breaks. Our DFT code, VASP or ABINIT gives the forces and stresses, and our own scripts fit the constants to them. Outside our DFT code they also relax the atoms, and they correct VASP's stress for its cutoff.", "caveats": ["The ground state's runs didn't search the filling of the open d or f shell, so a state of lower energy, perhaps with a gap, may have been missed."]}, "notes": ["VASP strained the relaxed crystal, in BEEF-vdW."], "values": {"bulk_modulus_in_GPa": 81, "shear_modulus_in_GPa": 49, "Young's_modulus_in_GPa": 122}, "structure": {"cell": {"a": 5.715}, "sites": [["Ni", "4a", 0, 0, 0], ["S", "8c", 0.395, 0.395, 0.395]], "relaxed_in": "BEEF-vdW", "starting_structure": "a measured one from the Crystallography Open Database"}, "notes_on_the_results": {"notes": ["Elastic constants in GPa (atoms relaxed under strains of about 2%, averaged over magnetic domains): C₁₁ = 137, C₁₂ = 53.2, C₄₄ = 53.7.", "A polycrystal, by Hill's mean: bulk modulus 81.3 GPa, shear modulus 48.7 GPa, Young's modulus 122 GPa, Poisson's ratio 0.25."]}, "run_times": {"this_calculation": ["The learned potential PET-OMat, finite-difference Hessian to precondition DFT's relaxation, 7 runs (12 atoms): 8 to 11 s each on 4 vCPUs (Intel Xeon), summing to 69 s.", "VASP, BEEF-vdW relaxation in a fixed cell for the elastic constants, 7 runs (12 atoms, 10×10×10 k-mesh, spin-polarised): from 17 min (2 steps) to 94 min (4 steps) on 16 vCPUs, summing to 7.0 h.", "Together these used 113 vCPU-hours."]}}